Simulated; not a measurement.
{"reaction": "[Ni(NH₃)₆]³⁺ + e⁻ ⇌ [Ni(NH₃)₆]²⁺", "what": "Reduction of Ni(III) with 6 × ammonia, at a net charge of +3, to Ni(II), with no proton", "ligand": {"name": "ammonia", "as_a_neutral_molecule": "NH₃", "SMILES_without_its_movable_protons,_and_with_its_donors_numbered": "[NH3:1]"}, "about": "An equilibrium in water at 25 °C and infinite dilution, of the sort that decides what wet etches, cleans and polishes dissolve and keep in solution. A complex here has one central atom, and is given in its lowest form found, with whatever number of bound waters that has. Ions and ligands are crossed to fill series, so many of these species would really precipitate, polymerise or react further, or form too slowly to be seen, and none of that is considered.", "series": ["Reduction of M(III) with 6 × ammonia, at a net charge of +3, to M(II), with no proton", "Reduction of Ni(III) with 6 × L, at a net charge of +3, to Ni(II), with no proton", "Reduction of Ni(III) with n × ammonia, at a net charge of +3, to Ni(II), with no proton", "Reduction of Ni(III) with 6 × ammonia, at a net charge of q, to Ni(II), with no proton"], "method": {"solvent": "There are two models of the water, both inside a continuum. The fuller one gives each solute 12 explicit outer waters, beyond any that are bound to its centre. The other has no outer waters. The continuum has no hydrogen bonds, and hydrates small or highly charged ions too weakly, so without outer waters a reaction that neutralises charge is often too favourable by many powers of ten.", "structures": "The learned potential OrbMol-v2, with a cheap continuum and corrections from DFT, searched the number of bound waters, the donors, the protons' places, the shape and the conformation. The lowest forms were then relaxed in B3LYP-D4 by PySCF, in C-PCM water with SMD's radii, with def2-SVP on H to F, def2-TZVP on heavier atoms (less the main groups' f functions), and diffuse functions on N, chalcogens and halogens. They were ranked by their free energy in ωB97M-V, the main method, less 8 kJ/mol for each bound water, which is our estimate of its gain from outer waters. The lowest was given outer waters, as were any close second and any likely form with one or two more bound waters, which may last only among outer ones. The lowest of those was then taken, by that method and the potential's vibrations, or by DFT's own where those were in doubt. It's used in every method. The model with no outer waters uses the form from which that cluster was begun, which needn't be its own lowest. Except under its clusters, a species is described below as it is with no outer waters.", "outer_waters": "The learned potential searched about 250 arrangements of the outer waters on that form, and B3LYP-D4 relaxed the whole of the likeliest cluster in which the solute keeps its protons and ligands. Its vibrations are from one-sided differences of DFT's forces, less the potential's estimate of their anharmonic error. A solute X has the chemical potential of X(H₂O)₁₂, less that of (H₂O)₁₂ at a twelfth of the liquid's concentration. One minimum so stands for the liquid's many arrangements. Bound waters may come off as it relaxes, which leaves more than 12 outer ones, and those further ones are subtracted at water's own chemical potential. The solute's conformation isn't searched again among the waters, so it may keep an inner hydrogen bond that they would really open. A free ligand, or an ion with only water's ligands, usually has the mean of two or three independent searches. Any CCSD(T) value with outer waters is ωB97M-V's, plus what CCSD(T) changes in the reaction without them, in which each proton is for this counted as H₃O⁺ less H₂O. There is none if a species has another form among the waters.", "free_energies": "All methods share the terms for nuclear motion: a rigid rotor with B3LYP-D4's unscaled harmonic vibrations, from differences of its forces, with Grimme's free-rotor entropy for modes under about 100 cm⁻¹. Small imaginary wavenumbers, which waters' nearly free turns often give, count as real. The terms include the spin's multiplicity and the symmetry number, which for a complex and its clusters is that of its donors on the nearest ideal polyhedron, halved if it's chiral and its ligand isn't. A linear complex has the whole molecule's, if that is larger. Other forms, conformers and orbital degeneracy aren't counted. Solutes are at 1 mol/L, and water is the pure liquid.", "energies": "Final energies are single points by PySCF, in the def2-TZVPD basis with density fitting, in SMD's continuum of water at 25 °C, with SMD18's radii for Br and I and at least 2 Å for each metal. Elements past Kr have def2's scalar-relativistic core potentials, and there is no other relativity, no spin–orbit coupling and no counterpoise correction. The second continuum is C-PCM, with 1.2 times the van der Waals radii (1.32 Å for H, and at least 2.4 Å for metals) and no surface tensions. The values in a vacuum are on the same structures. There most ions with two or more negative charges don't bind their last electrons, which only the basis holds in. Open shells are unrestricted. Several fillings of the centre's open shell were tried where its levels lie close.", "water": "With outer waters, a water molecule's chemical potential is the step from (H₂O)₁₂ to (H₂O)₁₃, by the means of about 16 searches of each. Without them, it's that of one molecule in the continuum, at 55.34 mol/L.", "protons": "With outer waters, the proton's chemical potential is calculated, as the step from (H₂O)₁₂ to H⁺(H₂O)₁₂. Without them it isn't calculated: its hydration free energy is −1112.5 kJ/mol, which Tissandier and colleagues derived from measurements (as given by Kelly, Cramer and Truhlar, J. Phys. Chem. B 111, 408).", "electrons": "The electron is at the standard hydrogen electrode, with H₂ gas at 1 bar calculated in the same method.", "properties": "Charges, spins and Wiberg's bond orders are of ωB97M-V's orbitals in SMD, in intrinsic atomic orbitals that are built on the free atoms' Hartree–Fock orbitals. The frontier levels are that calculation's too, where the lowest empty one is often a diffuse state, and the dipole is about the centre of mass.", "tests": "Of 464 species that were searched again with twice the starts, 13 came out over 14 kJ/mol lower with outer waters, which is 2.5 powers of ten in a constant, and 13 as much higher. The largest fall was 25 kJ/mol. Of 925 searches of outer waters on ions that had several, 1 ended over 25 kJ/mol above their middle one, or the lower of two. Such a stray is left out, but wouldn't be noticed in a complex with a ligand, which nearly always has only one. In 189 reactions with no outer waters, ωB97M-V/def2-QZVPPD was 2.9 kJ/mol from the main method on average (4.2% of their free energies' mean size). In 189 reactions with no outer waters, ωB97M-V by Psi4 was 0.9 kJ/mol from the main method on average (1.3% of their free energies' mean size).", "runs": "The runs below include those on rival forms, whose warnings needn't apply to the forms that are used."}, "results": [{"model": "with 12 outer waters", "equation": "[Ni(NH₃)₆]³⁺ + e⁻ ⇌ [Ni(NH₃)₆]²⁺", "known_error": "Against 76 potentials that were measured, or follow from measured constants, ωB97M-V's values with 12 outer waters were 0.20 V off on average (34% of their mean size), with a mean error of +0.12. The other methods' average misses were: PBE0-D3(BJ) 0.19, r²SCAN-D4 0.31, CCSD(T) 0.08 (on 12). Between like-charged cases that differ only in the ion or the ligand, the 104 changes were off by 35% of their measured mean size, and 96% of the 83 of 0.2 V or more had the right sign. Within one oxidation state, the 46 changes were off by 14% of their measured mean size, and 100% of the 35 of 0.2 V or more had the right sign. The check of ωB97M-V, whose marks were 0.3 V, 50% and 85%, was passed. For the 11 with this case's charges, the mean error was +0.10, with a standard deviation of 0.11. For the 5 with this ligand, the mean error was +0.09, with a standard deviation of 0.03. Too few have this ion to give an error for those.", "scatter": "Independent searches of one solute's outer waters scatter by about 6 kJ/mol, which here is a standard deviation of about 0.08 in the value.", "standard potential against the hydrogen electrode, in V": {"ωB97M-V": 1.55, "PBE0-D3(BJ)": 1.44, "r²SCAN-D4": 0.88}, "agreement": "The 3 methods agree in sign, and span 0.67, or 43% of ωB97M-V's value. They share the structures and the model of the water, whose errors aren't in that spread."}, {"model": "with no outer waters", "equation": "[Ni(NH₃)₆]³⁺ + e⁻ ⇌ [Ni(NH₃)₆]²⁺", "known_error": "Against 76 potentials that were measured, or follow from measured constants, ωB97M-V's values with no outer waters were 0.47 V off on average (83% of their mean size), with a mean error of +0.43. The other methods' average misses were: PBE0-D3(BJ) 0.36, r²SCAN-D4 0.27, LC-ωPBE-D3(BJ) 0.44, CCSD(T) 0.29 (on 12). Between like-charged cases that differ only in the ion or the ligand, the 104 changes were off by 29% of their measured mean size, and 99% of the 83 of 0.2 V or more had the right sign. Within one oxidation state, the 46 changes were off by 18% of their measured mean size, and 100% of the 35 of 0.2 V or more had the right sign. The check of ωB97M-V, whose marks were 0.3 V, 50% and 85%, was missed. For the 11 with this case's charges, the mean error was +0.71, with a standard deviation of 0.29. For the 5 with this ligand, the mean error was +0.44, with a standard deviation of 0.12. Too few have this ion to give an error for those.", "standard potential against the hydrogen electrode, in V": {"ωB97M-V": 1.91, "PBE0-D3(BJ)": 1.6, "r²SCAN-D4": 1.08, "LC-ωPBE-D3(BJ)": 1.51}, "agreement": "The 4 methods agree in sign, and span 0.83, or 43% of ωB97M-V's value. They share the structures and the model of the water, whose errors aren't in that spread.", "in_another_continuum": {"ωB97M-V in C-PCM": 2.16}}], "free_energy's_parts_kJ_per_mol, with H₂ as the reductant": {"ωB97M-V energy in a vacuum": -72.9, "ωB97M-V SMD solvation": 1050.9, "the protons' cited hydration": -1112.5, "B3LYP-D4 nuclear motion, with spin and symmetry": -50.1, "total with no outer waters": -184.7, "ωB97M-V change to the model with outer waters": 35.3, "total with 12 outer waters": -149.4}, "species": [{"species": "[Ni(NH₃)₆]³⁺", "spin": "doublet", "spins_tried": ["doublet", "quartet"], "ωB97M-V_⟨S²⟩": 0.762, "coordination_number": 6, "shape": "octahedral", "bonds_to_the_centre": [{"donor": "NH₃", "B3LYP-D4_lengths_Å": [1.958, 1.958, 1.961, 1.962, 2.174, 2.174], "ωB97M-V_bond_orders": [0.39, 0.39, 0.39, 0.39, 0.23, 0.23]}], "ωB97M-V_charges_e": {"Ni": 1.44, "NH₃, on average": 0.26}, "ωB97M-V_spin_on_the_centre": 0.82, "most_positive_proton": {"on": "N", "ωB97M-V_charge_e": 0.36, "B3LYP-D4_bond_length_Å": 1.025}, "ωB97M-V_levels_eV": {"highest filled": -10.07, "lowest empty": -1.993}, "ωB97M-V_dipole_D": 0.11, "ωB97M-V_SMD_solvation_energy_kJ_per_mol": -1832.7, "B3LYP-D4_zero_point_energy_kJ_per_mol": 621.8, "B3LYP-D4_symmetric_stretch_of_the_bonds_to_the_centre_cm⁻¹": 467, "symmetry_number": 24, "searched": {"relaxations by the learned potential": 528, "constitutions ranked by DFT": 5, "forms that DFT began to relax": 14}, "B3LYP-D4_harmonic_wavenumbers_cm⁻¹": "39 75 96 101 115 138 186 194 204 236 244 264 280 290 298 305 309 332 467 496 497 589 593 619 624 751 766 776 784 809 811 818 825 1216 1218 1292 1311 1319 1338 1574 1576 1579 1580 1583 1586 1589 1593 1595 1598 1603 1610 3434 3435 3436 3440 3445 3448 3544 3545 3546 3546 3550 3550 3551 3552 3559 3560 3563 3565", "B3LYP-D4_atoms_Å": "Ni 0.000 0.000 0.000; N -0.871 1.178 1.300; H -0.583 0.942 2.255; H -0.636 2.163 1.143; H -1.892 1.099 1.272; N -0.661 -1.723 1.149; H 0.097 -2.157 1.682; H -1.399 -1.491 1.821; H -1.041 -2.450 0.536; N 0.631 1.672 -1.239; H 0.466 1.481 -2.231; H 0.126 2.535 -1.020; H 1.628 1.883 -1.143; N -1.651 -0.060 -1.060; H -2.087 0.867 -1.109; H -2.342 -0.703 -0.660; H -1.481 -0.356 -2.026; N 0.889 -1.253 -1.218; H 1.480 -1.910 -0.697; H 0.221 -1.818 -1.751; H 1.490 -0.771 -1.894; N 1.654 0.168 1.034; H 1.638 -0.410 1.880; H 1.802 1.139 1.329; H 2.481 -0.105 0.493", "its_clusters_with_outer_waters": [{"hydrogen_bonds_given_to_the_outer_waters": 8, "hydrogen_bonds_taken_from_them": 0, "ωB97M-V_charge_on_them_e": 0.37, "B3LYP-D4_bonds_to_the_centre_Å": {"NH₃": [1.952, 1.955, 1.955, 1.965, 2.182, 2.192]}, "ωB97M-V_chemical_potential_less_that_with_no_outer_waters_kJ_per_mol": -13.7}], "the_first_cluster's_B3LYP-D4_atoms_Å": "Ni 0.000 0.000 0.000; N -0.578 1.273 1.367; H -1.112 0.798 2.109; H 0.204 1.765 1.802; H -1.197 1.981 0.944; N -0.246 -1.644 1.429; H 0.608 -1.848 1.950; H -0.976 -1.419 2.113; H -0.519 -2.512 0.963; N 0.179 1.651 -1.415; H -0.697 1.845 -1.899; H 0.450 2.518 -0.950; H 0.878 1.469 -2.133; N -1.868 -0.250 -0.555; H -2.477 0.499 -0.219; H -2.250 -1.135 -0.211; H -1.926 -0.254 -1.586; N 0.593 -1.295 -1.334; H 1.098 -2.066 -0.866; H -0.173 -1.691 -1.882; H 1.259 -0.854 -1.983; N 1.874 0.267 0.490; H 2.162 -0.329 1.276; H 2.052 1.256 0.729; H 2.486 0.045 -0.299; O 0.010 4.588 0.257; H 0.101 5.216 -0.475; H -0.851 4.132 0.101; O 2.360 -3.197 0.025; H 2.068 -4.094 0.247; H 2.575 -2.781 0.889; O 2.977 -1.799 2.385; H 2.678 -2.165 3.232; H 3.935 -1.684 2.489; O 3.589 2.470 -1.596; H 3.544 3.235 -2.189; H 3.117 2.752 -0.772; O 2.781 0.147 -2.769; H 3.570 -0.315 -3.087; H 3.107 0.993 -2.365; O 2.311 3.133 0.745; H 2.878 3.609 1.394; H 1.504 3.685 0.618; O 0.700 0.256 -4.601; H 1.484 0.262 -4.001; H 0.787 1.057 -5.140; O -1.786 0.011 -3.479; H -0.883 0.104 -3.879; H -2.293 -0.533 -4.101; O -2.942 2.358 -2.621; H -2.556 1.534 -3.007; H -2.802 3.044 -3.290; O 4.003 4.381 2.553; H 4.328 5.238 2.235; H 3.587 4.582 3.406; O -2.334 3.159 -0.071; H -3.135 3.553 0.305; H -2.574 2.883 -0.991; O -2.251 -0.283 3.279; H -2.142 -0.233 4.241; H -3.209 -0.226 3.136"}, {"species": "[Ni(NH₃)₆]²⁺", "spin": "triplet", "spins_tried": ["triplet", "singlet"], "ωB97M-V_⟨S²⟩": 2.004, "coordination_number": 6, "shape": "octahedral", "bonds_to_the_centre": [{"donor": "NH₃", "B3LYP-D4_lengths_Å": [2.158, 2.158, 2.158, 2.158, 2.159, 2.159], "ωB97M-V_bond_orders": [0.19, 0.19, 0.19, 0.19, 0.19, 0.19]}], "ωB97M-V_charges_e": {"Ni": 1.31, "NH₃, on average": 0.12}, "ωB97M-V_spin_on_the_centre": 1.71, "most_positive_proton": {"on": "N", "ωB97M-V_charge_e": 0.324, "B3LYP-D4_bond_length_Å": 1.023}, "ωB97M-V_levels_eV": {"highest filled": -9.17, "lowest empty": 0.787}, "ωB97M-V_dipole_D": 0.04, "ωB97M-V_SMD_solvation_energy_kJ_per_mol": -781.8, "B3LYP-D4_zero_point_energy_kJ_per_mol": 598.3, "B3LYP-D4_symmetric_stretch_of_the_bonds_to_the_centre_cm⁻¹": 356, "symmetry_number": 24, "searched": {"relaxations by the learned potential": 1056, "constitutions ranked by DFT": 5, "forms that DFT began to relax": 9}, "B3LYP-D4_harmonic_wavenumbers_cm⁻¹": "62i 40i 28 41 56 64 137 139 143 179 180 188 189 195 203 256 256 321 323 323 356 476 479 480 534 536 539 573 577 578 585 590 596 1178 1179 1183 1185 1190 1198 1589 1591 1592 1592 1593 1594 1594 1595 1597 1599 1601 1601 3454 3454 3454 3454 3455 3456 3569 3569 3569 3570 3570 3570 3570 3570 3570 3570 3570 3570", "B3LYP-D4_atoms_Å": "Ni 0.000 0.000 0.000; N 1.297 -1.650 0.503; H 0.796 -2.416 0.957; H 1.767 -2.054 -0.311; H 2.036 -1.365 1.150; N -1.722 -1.299 0.029; H -2.276 -1.206 0.883; H -2.357 -1.105 -0.749; H -1.470 -2.288 -0.045; N -1.287 1.678 -0.431; H -0.972 2.529 0.040; H -2.250 1.518 -0.125; H -1.335 1.901 -1.428; N 1.707 1.315 -0.103; H 2.573 0.812 -0.312; H 1.873 1.828 0.766; H 1.598 2.019 -0.837; N 0.266 -0.416 -2.102; H 1.244 -0.604 -2.331; H -0.266 -1.232 -2.413; H -0.025 0.362 -2.698; N -0.244 0.373 2.112; H -1.050 0.968 2.319; H 0.568 0.833 2.529; H -0.384 -0.494 2.636", "its_clusters_with_outer_waters": [{"hydrogen_bonds_given_to_the_outer_waters": 8, "hydrogen_bonds_taken_from_them": 0, "ωB97M-V_charge_on_them_e": 0.22, "B3LYP-D4_bonds_to_the_centre_Å": {"NH₃": [2.149, 2.153, 2.159, 2.161, 2.162, 2.163]}, "ωB97M-V_chemical_potential_less_that_with_no_outer_waters_kJ_per_mol": 14.5}], "the_first_cluster's_B3LYP-D4_atoms_Å": "Ni 0.000 0.000 0.000; N 1.654 -1.326 0.422; H 1.425 -1.943 1.203; H 1.883 -1.929 -0.369; H 2.509 -0.823 0.677; N -1.267 -1.731 -0.183; H -1.603 -2.078 0.715; H -2.095 -1.561 -0.752; H -0.752 -2.494 -0.624; N -1.699 1.279 -0.381; H -1.513 2.269 -0.213; H -2.475 1.006 0.229; H -2.036 1.198 -1.342; N 1.270 1.737 0.177; H 2.192 1.503 0.557; H 0.865 2.443 0.795; H 1.422 2.189 -0.729; N 0.375 -0.109 -2.113; H 0.953 -0.906 -2.381; H -0.511 -0.204 -2.615; H 0.835 0.733 -2.469; N -0.406 0.092 2.122; H -1.370 0.365 2.322; H 0.198 0.746 2.623; H -0.267 -0.832 2.540; O -2.821 -2.335 2.873; H -3.300 -3.153 2.676; H -1.864 -2.589 2.871; O -4.412 -0.815 -1.187; H -4.188 -0.627 -0.241; H -4.811 -1.697 -1.184; O -3.760 -0.213 1.410; H -4.525 0.099 1.915; H -3.404 -0.979 1.926; O 2.812 -2.726 -2.804; H 3.124 -1.919 -2.367; H 2.312 -2.414 -3.599; O 0.386 -4.728 0.808; H 0.382 -4.428 -0.135; H -0.172 -5.519 0.827; O -2.568 -0.511 -3.179; H -3.253 -0.604 -2.470; H -3.040 -0.172 -3.953; O -0.150 -2.939 2.789; H 0.029 -3.598 2.068; H 0.200 -3.343 3.597; O 3.975 0.580 1.262; H 4.803 0.753 0.788; H 4.217 0.638 2.199; O 0.512 -3.937 -1.795; H -0.150 -3.570 -2.422; H 1.360 -3.509 -2.051; O -1.182 -2.795 -3.700; H -1.749 -3.404 -4.196; H -1.742 -1.998 -3.510; O 1.563 2.700 -2.798; H 2.412 2.890 -3.224; H 0.947 3.337 -3.191; O 1.194 -2.083 -4.932; H 0.313 -2.301 -4.544; H 1.152 -1.135 -5.131"}], "run_times": ["a search by a learned potential (OrbMol-v2, with a cheap continuum), with single points and forces by B3LYP-D4 in C-PCM water in PySCF, 4 runs (25 to 28 atoms): 192 to 326 s each on 16 vCPUs (AMD EPYC, Intel Xeon).", "relaxation of the likeliest forms by B3LYP-D4 in C-PCM water, in PySCF, 4 runs (25 to 28 atoms): 297 to 2,873 s each on 8 vCPUs (AMD EPYC).", "a search by a learned potential (OrbMol-v2, with a cheap continuum), with single points by B3LYP-D4 in C-PCM water in PySCF (3 atoms): 18 s on 8 vCPUs (AMD EPYC).", "relaxation of the likeliest forms by B3LYP-D4 in C-PCM water, in PySCF (3 atoms): 17 s on 4 vCPUs (AMD EPYC).", "vibrations by B3LYP-D4 in C-PCM water, in PySCF, 2 runs (2 to 3 atoms): 5 to 7 s each on 4 vCPUs (AMD EPYC).", "def2-TZVPD single points in PySCF, in four functionals in SMD water, and in ωB97M-V also in C-PCM and a vacuum, 12 runs (2 to 25 atoms): 5 to 1,069 s each on 4 vCPUs (AMD EPYC, Intel Xeon).", "vibrations by B3LYP-D4 in C-PCM water, in PySCF, 2 runs (25 atoms): 620 to 743 s each on 16 vCPUs (AMD EPYC, Intel Xeon).", "a search of outer waters by a learned potential (OrbMol-v2, with a cheap continuum), 2 runs (61 atoms): 1,112 to 1,419 s each on 32 vCPUs (AMD EPYC).", "relaxation with outer waters by B3LYP-D4 in C-PCM water, in PySCF, 2 runs (61 atoms): 1,110 to 2,314 s each on 16 vCPUs (AMD EPYC, Intel Xeon).", "vibrations with outer waters by B3LYP-D4 in C-PCM water, in PySCF, 8 runs (61 atoms): 1,662 to 2,458 s each on 32 vCPUs (AMD EPYC, Intel Xeon).", "def2-TZVPD single points in PySCF, in three functionals in SMD water, 2 runs (61 atoms): 1,804 to 1,977 s each on 16 vCPUs (AMD EPYC).", "a search by a learned potential (OrbMol-v2, with a cheap continuum), with single points by B3LYP-D4 in C-PCM water in PySCF, 2 runs (25 to 28 atoms): 180 to 186 s each on 16 vCPUs (AMD EPYC).", "relaxation by B3LYP-D4 in C-PCM water, in PySCF (2 atoms): 17 s on 4 vCPUs (AMD EPYC)."]}